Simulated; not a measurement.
{"formula": "Mg3N2", "space_group": "Ia-3", "property": "point defect", "of": {"defect": "O on N's site", "site": ["N", "24d", 0.2808, 0, 0.25]}, "method": {"name": "HSE06 supercell at one k-point, with the atoms held where r²SCAN left them after a search in PBEsol, and corrected for its size", "program": "VASP 6.6.1, with our DFT code for the band gap and the permittivities, and pydefect 0.10.1 for the correction", "known_error": "Twenty donors' levels were 0.13 eV from measured ones on average, but the eight deeper than 0.1 eV were 0.3 off and the worst 1.2."}, "notes": ["A DX centre isn't ruled out, since the search has missed that deep state of charge −1 in other such donors. Only the nearest neighbours are listed, so longer bonds may be left out.", "The remaining notes are on the crystal's structure and ground state.", "The gap in r²SCAN is typically 20 to 30% too narrow, by our tests."], "caution": "Some of these results are doubtful; see the notes after them.", "structure": {"cell": {"a": 9.932}, "sites": [["Mg", "48e", 0.0978, 0.139, 0.6323], ["N", "8a", 0, 0, 0], ["N", "24d", 0.2808, 0, 0.25]], "relaxed_in": "r²SCAN", "starting_structure": "a calculated one from the Materials Project"}, "values": {"host_band_gap_eV": 2.75, "stable_charges": [1, 0], "transition_levels": [{"charges": "+1/0", "above_valence_band_eV": 2.72, "below_conduction_band_eV": 0.03, "kind": "shallow donor"}]}, "ground_state": {"method": "r²SCAN", "program": "our DFT code", "energy_above_hull_meV_per_atom": 0, "magnetic_order": "none"}, "notes_on_the_results": {"notes": ["Charges from +1 to −1 were calculated, in a supercell of 80 atoms whose images lie 9.9 Å apart. There, at one mean-value k-point, away from Γ, VASP relaxed nine defect structures with PBEsol, and then, with r²SCAN, the best at each charge that the defect held. A relaxation stops, often at its first step in the second functional, once it is predicted to gain under 4 meV more in the first or 8 meV in the second, and that gain is counted. One that runs out of steps may have up to 50 meV left. The size correction (after Kumagai and Oba) uses a static permittivity of 9.7. Of two sites it is on the one that is lowest at a charge of +1, by 0.04 eV in PBEsol. Its other charges were started only there, and on another site its levels may differ.", "VASP then ran HSE06 on two of the defect's structures and on the perfect cell, with the atoms held. Those are the states that were stable in r²SCAN or might become so, and the hybrid hasn't tested any other charge. The valence-band top is the perfect cell's highest level, moved by r²SCAN's step from its k-point to the true top, and the gap of 2.8 eV is HSE06's by our DFT code.", "As the Fermi level rises through the gap, the defect's charge goes from +1 to 0. (+1/0) is shallow: no deeper state of its electron was found, and a hydrogen-like model with a calculated band mass of 0.22 free-electron masses binds it by roughly 0.032 eV. No negative state was found to be stable in the gap.", "Counting from the valence-band top, the study from r²SCAN's energies, in the same gap, has (+1/0) shallow, about 0.032 eV from the conduction-band bottom by a hydrogen-like model.", "At a charge of +1, it has 6 Mg at 2.10 to 2.26 Å, where N had 6 Mg at 2.08 to 2.17 Å.", "In HSE06 some of the charge is in a band at a charge of 0, so that state is left out.", "These further numbers aren't settled. A state at a charge of 0 isn't counted, since some of the charge is in a band. If it is counted, then by HSE06's own states, at +1 and 0, (+1/0) lies 0.44 eV inside the conduction band. The energy of so spread an electron depends on the cell. At its one k-point, the perfect crystal's lowest empty level lies 0.90 eV above the conduction-band bottom, and the electron gains up to 0.13 eV by exchange with itself.", "A shallow level's depth isn't the hybrid's own, since the model takes its mass and permittivity from the study in r²SCAN. HSE06 often makes so wide a gap too narrow, by a few tenths of an eV or, in the widest, by over 2 eV, so levels may lie further from one edge or both than is given, and one just inside the true gap may be missed."]}, "run_times": {"this_property": ["Our DFT code, r²SCAN single point (40 atoms, 3×3×3 k-mesh): 6 s on 4 vCPUs (Intel Xeon).", "Our DFT code, HSE06 single point with band energies (40 atoms, 3×3×3 k-mesh, bands at 1 k-point): 51 s on 16 vCPUs (AMD EPYC).", "Our DFT code, r²SCAN single point with band energies (40 atoms, 32 k-points, bands at 4 k-points): 11 s on 4 vCPUs (Intel Xeon).", "Our DFT code, r²SCAN DFPT Γ-point phonons, permittivity and Born charges with their ground state (40 atoms, 32 k-points, 32-point k-mesh for the density and further k-points of its own for the field's response): 98 s on 16 vCPUs (AMD EPYC).", "pydefect, finite-size charge corrections, 9 runs: 2 to 3 s each on 4 vCPUs, summing to 20 s.", "Its runs, timed or not, include those on the perfect crystal, and the semilocal search for the defect's structures."]}}